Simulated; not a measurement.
{"formula": "LaCrTeO6", "space_group": "P-31c", "property": "magnetic ordering temperature, exchange couplings and magnons", "method": {"name": "r²SCAN+U (U = 1 eV on Cr) fit to collinear orders' energies, with a classical Monte Carlo", "program": "The DFT code and UppASD 6.0.2", "known_error": "On oxides and fluorides with a U it was mostly too low, and came within a quarter of the measured ordering temperature for 7 of 9 in our first test but only 1 of 11 in a second, where it gave 0.1 to 2 times the measured one, and it was far too high for a ferromagnetic iodide."}, "notes": ["These values belong to the calculated collinear order, which may well not be the real one, and another order would have others.", "The couplings are from the energies of collinear orders, with the relaxed crystal held. 10 runs were made, in cells of up to 36 atoms. The k-meshes have 24 to 48 points.", "The model leaves out anisotropy, which can hold a collinear order against a small gain.", "The Curie–Weiss temperature is much rougher than an ordering temperature, and can have the wrong sign where couplings compete.", "A coupling's neighbours are the number of such pairs that an atom of its first site has, on average.", "With the same couplings, quantum spins S would have mean-field and Curie–Weiss temperatures (S + 1)/S times as large as these classical ones.", "With a U the couplings and magnons may still be too strong. Classical spins order too low, which can hide that in the temperature.", "The values leave out spin–orbit coupling.", "The remaining notes are on the crystal's structure and ground state.", "In our tests on oxides, the gap in r²SCAN with a U missed measured ones by 0.5 eV on average, and was about as often too wide as too narrow.", "r²SCAN+U can choose the wrong magnetic order, or give one to a crystal that really has none."], "caution": "Some of these results are doubtful; see the notes after them.", "values": {"neel_temperature_K": null, "mean_field_temperature_K": null, "curie_weiss_temperature_K": -27, "model_keeps_the_order": false, "magnon_bandwidth_meV": null, "mean_spins_with_what_they_induce_μB": {"Cr": 3.0}, "chief_couplings": [{"pair": "Cr–Cr", "distance_Å": 5.17, "neighbours": 6, "spins": "67% opposed", "J_meV": -1.18}, {"pair": "Cr–Cr", "distance_Å": 6.01, "neighbours": 6, "spins": "half opposed", "J_meV": 0.01}, {"pair": "Cr–Cr", "distance_Å": 7.93, "neighbours": 6, "spins": "half opposed", "J_meV": 0.0}]}, "structure": {"cell": {"a": 5.173, "c": 10.421}, "sites": [["La", "2b", 0, 0, 0], ["Cr", "2c", "1/3", "2/3", 0.25], ["Te", "2d", "2/3", "1/3", 0.25], ["O", "12i", 0.0089, 0.3757, 0.6462]], "relaxed_in": "r²SCAN+U (U = 1 eV on Cr)", "starting_structure": "a calculated one from the Materials Project"}, "measured": ["The measured magnetic order is antiferromagnetic (quoted by Zvereva et al., Materials, 2021).", "A real order can be non-collinear, or repeat over a longer distance than any of the few arrangements that are calculated."], "ground_state": {"method": "r²SCAN+U", "program": "dft", "energy_above_hull_meV_per_atom": 0, "magnetic_order": "antiferromagnetic"}, "notes_on_the_results": {"notes": ["They are fitted to E = −Σ J e·e over pairs of unit vectors, so a positive J favours parallel spins. There are 3 couplings, out to 7.9 Å, which take in those of longer bonds. The fit misses the energies by 0.00 meV per spin, where those energies span 4.8 meV per spin.", "All of one atom's couplings add up to: Cr +2.35 meV. In such a sum each counts as positive where it favours this order. In the model, parallel spins lie 4.7 meV per spin above this order, with the structure held.", "Cooled in UppASD, the model ends in a spiral or canted state, 0.59 meV per spin below this order. That gain is 33.3% of the cooled state's energy. In that state the Cr–Cr pairs at 5.17 Å that are parallel in this order have a mean cosine of −0.50, and the Cr–Cr pairs at 5.17 Å that are opposed in this order have a mean cosine of −0.50.", "In a classical Monte Carlo (UppASD) the cooled state orders at 2.8 K, against 14 K in mean field. Since that state isn't the collinear order that was calculated, neither of its temperatures is given as a value. In two directions or three the order has next to no stiffness against a slow twist, since its couplings are weak there, or cancel. The Monte Carlo's figure then rests on what little holds the order together, and on the shape of the sample that was simulated, so it isn't given as a value. Whether and where the real crystal orders would also depend on quantum fluctuations and on the anisotropy, which is left out."]}, "run_times": {"this_property": ["r²SCAN+U single point, 8 runs (36 atoms, spin-polarised): from 17 s to 41 s (both of those: 24 k-points) on 16 vCPUs, summing to 3.6 min.", "r²SCAN+U single point, 2 runs (18 atoms, 48 k-points, spin-polarised): 16 to 21 s each on 4 vCPUs (AMD EPYC).", "UppASD, classical Heisenberg Monte Carlo temperature scan with the model's ground state (4 spins and 36 couplings per cell, supercells of some thousands of spins): 86 s on 16 vCPUs (AMD EPYC).", "Together these used 83 vCPU-minutes."]}}